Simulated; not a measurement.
{"formula": "Cr2NiRh", "space_group": "P4/mmm", "property": "relaxed structure and formation energy", "method": {"name": "r²SCAN", "program": "dft", "known_error": "On magnetic metals in our tests, it missed measured formation enthalpies by 0.08 eV per atom and volumes by 2% on average. Its competing phases and elements may have used any of our builds. Put on one zero, their energies agreed within 0.13 meV per atom in nine of ten, but about one magnetic run in fifty ended in another state."}, "notes": ["A learned potential took the relaxation's first steps, and DFT finished it. No distortion of lower symmetry was looked for, except any that an order of spins or orbitals brings, so the crystal may be unstable against one.", "The hull is built from a list of measured and predicted phases of these elements, in the same method. Most of those were relaxed by a learned potential and then loosely by DFT, which in a few left the potential's cell as it was.", "In our tests the cohesive energies of 22 transition metals missed by 0.4 eV per atom on average, and a compound carries its elements' errors in proportion.", "The states at the Fermi level are averaged over about 0.1 eV.", "The formation energy is relative to antiferromagnetic bcc Cr, ferromagnetic fcc Ni and fcc Rh.", "Our list of phases has no other structure of this formula, so none was compared.", "r²SCAN puts the magnetic metals Cr, Fe and Co too low in energy beside many of their compounds, so one that has been made can seem unstable, most of all where that element is among its competing phases. In our tests, the formation energies of CoSb, Co₂P, Zr₂Co, HfCo₂, FeGe, FeSi and Cr₃Si lay about 0.1 to 0.2 eV per atom above measured ones, but those of Pt's alloys with Cr or Fe (CrPt₃, FePt, FePt₃ and Fe₃Pt) lay about as far below.", "r²SCAN can give a metal moments that are too large, or that the real one lacks, and can choose the wrong order.", "r²SCAN's large moments on Cr made several metals' volumes over 5% too large in our tests."], "structure": {"cell": {"a": 3.683, "c": 3.715}, "sites": [["Cr", "2e", 0, 0.5, 0.5], ["Ni", "1a", 0, 0, 0], ["Rh", "1c", 0.5, 0.5, 0]], "relaxed_in": "r²SCAN", "before_relaxation": {"source": "a calculated one from the Alexandria database", "space_group": "P4/mmm", "cell": {"a": 3.65, "c": 3.731}, "sites": [["Cr", "2e", 0, 0.5, 0.5], ["Ni", "1a", 0, 0, 0], ["Rh", "1c", 0.5, 0.5, 0]]}}, "values": {"formation_energy_eV_per_atom": -0.07, "energy_above_hull_meV_per_atom": 5, "cohesive_energy_eV_per_atom": 4.34, "band_gap_eV": 0.0, "states_at_fermi_level_per_eV_per_atom": 0.86, "unenhanced_sommerfeld_coefficient_mJ_per_K2_per_mol_of_atoms": 2.03, "density_g_per_cm3": 8.75, "volume_Å3_per_atom": 12.6, "magnetic_order": "antiferromagnetic", "kind_of_order_is_decided_in_this_method": true, "net_moment_μB_per_formula_unit": 0.0, "dimensions_of_bonding": 3, "is_polar": false, "nearest_neighbours_Å": {"Cr–Cr": 2.6, "Ni–Rh": 2.6}, "neighbours": {"Cr": "4 Cr at 2.60 Å, 4 Ni at 2.62 Å and 4 Rh at 2.62 Å [cuboctahedron]", "Ni": "4 Rh at 2.60 Å and 8 Cr at 2.62 Å [cuboctahedron]", "Rh": "4 Ni at 2.60 Å and 8 Cr at 2.62 Å [cuboctahedron]"}, "shortest_distances_of_other_pairs_Å": {"Ni–Ni": 3.68, "Rh–Rh": 3.68}, "lowest_mixture_of_other_formulas": [{"formula": "CrRh", "space_group": "P4/mmm", "share_of_atoms": 0.5, "formation_energy_eV_per_atom": -0.15, "structure_is_by_analogy": true}, {"formula": "Cr", "share_of_atoms": 0.25}, {"formula": "Ni", "share_of_atoms": 0.25}], "energy_above_that_mixture_meV_per_atom": 5}, "run_times": {"relaxation_and_ground_state": ["The learned potential PET-OMat, first guess at the structure, which DFT may not use (4 atoms): 9 s on 4 vCPUs (AMD EPYC).", "r²SCAN single point, 26 runs: from 6 s (4 atoms, 896 k-points, light settings) to 34 s (16 atoms, 224 k-points, spin-polarised, light settings) on 4 vCPUs (AMD EPYC), summing to 7.3 min.", "r²SCAN relaxation, 4 runs (4 atoms, spin-polarised): from 13 s (648 k-points, 4 steps) to 28 s (686 k-points, 12 steps) on 4 vCPUs (AMD EPYC), summing to 89 s.", "r²SCAN relaxation, 8 runs (spin-polarised): from 11 s (8 atoms, 7×7×7 k-mesh, 2 steps) to 25 s (4 atoms, 4,056 k-points, 5 steps) on 16 vCPUs, summing to 2.3 min.", "r²SCAN single point, 2 runs (4 atoms, spin-polarised, light settings): 28 s (810 k-points) and 29 s (864 k-points) on 4 vCPUs (AMD EPYC).", "r²SCAN single point with band energies (4 atoms, 4,056 k-points, bands at 670 k-points, spin-polarised): 18 s on 16 vCPUs (AMD EPYC).", "Together these used 81 vCPU-minutes."]}}